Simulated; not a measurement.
{"formula": "Zr2RhGa2", "space_group": "C2/m", "property": "orbital make-up of the electronic states", "method": {"name": "r²SCAN, with Löwdin's projections of the states", "program": "our DFT code", "known_error": "In our tests on 61 crystals, our DFT code and VASP agreed within 0.05 eV on a centre and 1 point on a share nine times in ten, but another choice of orbitals often changes a share by 10 to 60% of itself, and typically moves a centre by 0.1 eV, or by 0.3 for an early metal's d and 0.7 for a metal's p."}, "notes": ["Our DFT code projects the states on free atoms' orbitals, made orthogonal by Löwdin's method, and our own script averages over energy, so counts and shares are approximate.", "A shell's centre is the mean energy of the middle 80% of its filled states, over all its element's atoms, and its marks are the means around their 10% and 90% points. Its count includes its share of the bonds, so a formally empty shell has one too.", "Energies are from the Fermi level, and states are counted down to −12 eV, or −17 for Zr 4d, Ga 4s and Ga 4p. A shell may have gaps between its marks, so its centre is a mean and needn't be a level. Weight in a distant band can pull a mark far out, and the centre too.", "Densities of states are of both spins, and are converged to about 5%, except beside narrow peaks and in dips. Those at the Fermi level are averaged over about 0.1 eV, so beside a steep edge they take in its tail.", "The rest of the states lies in shells that aren't named, such as most elements' outer s, or in no orbital, as between the atoms. Most metals' empty p shells aren't projected on, so their neighbours' counts and shares take in part of that weight."], "values": {"filled_shells": {"Zr 4d": {"electrons_per_atom": 2.9, "centre_eV": -1.84, "lower_mark_eV": -5.4, "upper_mark_eV": -0.3}, "Rh 4d": {"electrons_per_atom": 8.3, "centre_eV": -2.81, "lower_mark_eV": -4.4, "upper_mark_eV": -1.3}, "Ga 4s": {"electrons_per_atom": 1.1, "centre_eV": -6.83, "lower_mark_eV": -8.6, "upper_mark_eV": -2.7}, "Ga 4p": {"electrons_per_atom": 2.4, "centre_eV": -2.6, "lower_mark_eV": -5.8, "upper_mark_eV": -0.6}}, "states_at_the_fermi_level_per_eV_per_atom": 0.56, "mean_states_per_eV_per_atom_in_ranges_from_the_fermi_level": {"−1.5 to 0 eV": 0.76, "−0.3 to 0 eV": 0.69, "0 to 0.3 eV": 0.53, "0 to 1.5 eV": 0.55}, "shares_at_the_fermi_level_percent": {"Zr 4d": 63, "Ga 4p": 16, "Rh 4d": 15, "Ga 4s": 1, "the rest": 5}, "states_at_the_fermi_level_per_eV_per_atom_of_its_element": {"Zr 4d": 0.88, "Rh 4d": 0.43, "Ga 4s": 0.017, "Ga 4p": 0.23}}, "structure": {"cell": {"a": 10.397, "b": 3.961, "c": 9.812, "beta": 116.79}, "sites": [["Zr", "4i", -0.0062, 0, 0.1709], ["Zr", "4i", 0.1844, 0, 0.6136], ["Rh", "4i", 0.2893, 0, 0.1458], ["Ga", "4i", 0.365, 0, 0.9316], ["Ga", "4i", 0.4677, 0, 0.6118]], "relaxed_in": "r²SCAN", "starting_structure": "a calculated one from the Alexandria database"}, "ground_state": {"method": "r²SCAN", "program": "our DFT code", "energy_above_hull_meV_per_atom": 60, "magnetic_order": "none"}, "notes_on_the_results": {"notes": ["Within 1.5 eV of the Fermi level the density of states, per eV and atom and averaged over about 0.1 eV, is highest (0.88) at −0.35 eV. Within 1.5 eV of the Fermi level it is lowest (0.44) at +1.40 eV."]}, "run_times": {"this_property": ["Our DFT code, r²SCAN single point with density of states (10 atoms, 10×10×10 k-mesh, 18×18×18 k-mesh for the density of states): 2.0 min on 16 vCPUs (Intel Xeon)."]}}